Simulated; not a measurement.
{"formula": "C16H16NOP", "space_group": "P2_1", "property": "effective masses", "method": {"name": "r²SCAN+rVV10 without spin–orbit coupling or phonons, as the bare bands' conductivity masses, averaged over each edge's carriers at 300 K", "program": "The DFT code and BoltzTraP2 26.3.1"}, "notes": ["A carrier's mass is the harmonic mean over directions.", "The distance to the next band is the least at one k-point, among the states within 0.1 eV of the edge.", "A density-of-states mass gives the effective density of states at 300 K, and can lie under the conductivity mass where a band isn't parabolic.", "Values are capped at 50 mₑ. A heavier mass is only rough, and the interpolation's noise can make it far too light.", "Coordinates of k are in the reciprocal axes of the conventional cell.", "The remaining notes are on the crystal's structure and ground state.", "In a crystal of molecules, the gap in r²SCAN+rVV10 was typically 35 to 45% narrower than by G₀W₀ in our tests."], "structure": {"cell": {"a": 7.668, "b": 7.955, "c": 11.017, "beta": 94.4}, "sites": [["C", "2a", -0.0092, 0, 0.2286], ["C", "2a", 0.044, 0.8271, 0.0145], ["C", "2a", 0.1123, 0.3115, 0.9305], ["C", "2a", 0.141, 0.395, 0.8228], ["C", "2a", 0.1473, 0.0179, 0.1748], ["C", "2a", 0.1663, 0.1417, 0.6314], ["C", "2a", 0.1749, 0.9302, 0.0683], ["C", "2a", 0.2449, 0.5268, 0.2697], ["C", "2a", 0.273, 0.3868, 0.3462], ["C", "2a", 0.3113, 0.3652, 0.7661], ["C", "2a", 0.368, 0.5058, 0.6846], ["C", "2a", 0.3721, 0.8479, 0.9231], ["C", "2a", 0.3791, 0.638, 0.2517], ["C", "2a", 0.4239, 0.9649, 0.6139], ["C", "2a", 0.4559, 0.1067, 0.6899], ["C", "2a", 0.4366, 0.3553, 0.4033], ["H", "2a", 0.0272, 0.5679, 0.688], ["H", "2a", 0.0451, 0.2114, 0.6312], ["H", "2a", 0.0614, 0.7583, 0.9316], ["H", "2a", 0.1165, 0.5492, 0.2242], ["H", "2a", 0.2141, 0.2308, 0.9722], ["H", "2a", 0.1648, 0.304, 0.3621], ["H", "2a", 0.2502, 0.0984, 0.215], ["H", "2a", 0.2762, 0.5226, 0.6047], ["H", "2a", 0.283, 0.8759, 0.8432], ["H", "2a", 0.3777, 0.624, 0.7347], ["H", "2a", 0.3623, 0.7145, 0.9464], ["H", "2a", 0.3555, 0.7468, 0.1943], ["H", "2a", 0.4117, 0.3487, 0.8409], ["H", "2a", 0.4958, 0.4774, 0.6524], ["H", "2a", 0.4569, 0.2467, 0.4623], ["H", "2a", 0.5053, 0.8781, 0.9031], ["P", "2a", 0.2011, 0.9576, 0.5539], ["O", "2a", 0.3349, 0.9507, 0.0241], ["N", "2a", 0.3076, 0.2033, 0.6985]], "relaxed_in": "r²SCAN+rVV10", "starting_structure": "a measured one from the Crystallography Open Database"}, "values": {"electron_mass_mₑ": 17, "electron_masses_by_direction_mₑ": {"along b": 12, "at 2° from a": 12, "at 2° from the normal to the ab plane": "over 50"}, "electron_density_of_states_mass_mₑ": 13, "effective_density_of_conduction_states_at_300_K_per_cm3": 1.2e+21, "conduction_bottom_at": "Γ", "distance_to_the_next_conduction_band_eV": 0.0, "hole_mass_mₑ": 24, "hole_masses_by_direction_mₑ": {"along b": 11, "at 8° from a": 33, "at 8° from the normal to the ab plane": "over 50"}, "hole_density_of_states_mass_mₑ": 14, "effective_density_of_valence_states_at_300_K_per_cm3": 1.3e+21, "valence_top_at": "zone-boundary point k = (0.5, 0, −0.5)", "distance_to_the_next_valence_band_eV": 0.0}, "ground_state": {"method": "r²SCAN+rVV10", "program": "dft", "energy_above_hull_meV_per_atom": 208, "magnetic_order": "none"}, "notes_on_the_results": {"notes": ["Electrons, whose edge lies at Γ: 11.6 mₑ along b, 11.8 at 2° from a and 200 at 2° from the normal to the ab plane, with a harmonic mean of 17.1. Their density-of-states mass, with all bands and valleys, is 12.9 mₑ. At the edge's own wavevector, the next band lies 0.04 eV higher. Among the states within 0.1 eV of the edge, that vertical distance falls to zero.", "The valence band comes within 0.02 eV of its top at Γ too.", "Holes, whose edge lies at the zone-boundary point k = (0.5, 0, −0.5): 11.3 mₑ along b, 33.1 at 8° from a and 140 at 8° from the normal to the ab plane, with a harmonic mean of 23.9. Their band comes within 0.02 eV of that edge at Γ, where the gap counts as direct. Their density-of-states mass, with all bands and valleys, is 13.7 mₑ. At the edge's own wavevector, the next band lies 0.12 eV lower. Among the states within 0.1 eV of the edge, that vertical distance falls to zero."], "on_the_method": {"known_error": "We have no test on crystals of molecules or on bands as narrow as its electrons' and holes', whose masses depend strongly on the functional, and whose real carriers often hop as small polarons."}}, "run_times": {"this_property": ["r²SCAN+rVV10 single point with band energies, 6 runs (70 atoms, 18 k-points): from 10 s (bands at 1 k-point) to 1.9 min (bands at 320 k-points) on 16 vCPUs (AMD EPYC), summing to 5.9 min.", "BoltzTraP2, band interpolation and Boltzmann transport (70 atoms, 6 bands, 344 irreducible k-points): 3 s on 4 vCPUs (AMD EPYC).", "Together these used 95 vCPU-minutes."]}}